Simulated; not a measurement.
{"formula": "Cu4CdZnSn2S8", "space_group": "P-42m", "property": "doping limits", "method": {"name": "r²SCAN supercells of the charged native defects, at one k-point, corrected for their size, and set against HSE06's band edges", "program": "VASP 6.6.1, with our DFT code for the band edges and the permittivity, and pydefect 0.10.1 for the correction", "known_error": "Where two crystals' limits differed by 0.75 eV or more, the one with the lower value had reached the higher measured carrier density in 26 of 26 p-type pairs, mostly against three oxides, and 36 of 47 n-type ones, and in wide gaps the limits can be too hopeful by 0.7 eV or more."}, "notes": ["A limit is the Fermi level at which the first of these native defects costs nothing, and says nothing of whether a dopant dissolves or is shallow.", "The remaining notes are on the crystal's structure and ground state.", "r²SCAN puts Cu's and Ag's filled d levels too high, so such a compound's gap is typically 0.6 to 1.1 eV too narrow, and can close."], "caution": "Some of these results are doubtful; see the notes after them.", "values": {"host_band_gap_eV": 1.14, "p_type_limit_above_valence_band_eV": 0.25, "n_type_limit_below_conduction_band_eV": 0.39, "growth_for_these_limits": "the best for each doping"}, "structure": {"cell": {"a": 5.488, "c": 10.894}, "sites": [["Cu", "4m", 0, 0.5, 0.256], ["Cd", "1a", 0, 0, 0], ["Zn", "1b", 0.5, 0.5, 0.5], ["Sn", "1c", 0, 0, 0.5], ["Sn", "1d", 0.5, 0.5, 0], ["S", "4n", 0.2569, 0.2569, 0.142], ["S", "4n", 0.2558, 0.2558, 0.6303]], "relaxed_in": "r²SCAN", "starting_structure": "a calculated one from the Materials Project"}, "ground_state": {"method": "r²SCAN", "program": "our DFT code", "energy_above_hull_meV_per_atom": 10, "magnetic_order": "none"}, "notes_on_the_results": {"notes": ["The limits are from vacancies of Cu, Cd, Zn, Sn and S; interstitial Cu, Cd, Zn, Sn and S; the antisites S on Cu, S on Cd, S on Zn, S on Sn, Cu on S, Cd on S, Cd on Cu, Zn on S, Zn on Cu, Sn on Cu, Sn on Cd, Sn on Zn, Cu on Cd, Cu on Zn, Cu on Sn, Cd on Sn, Zn on Sn and Sn on S. Net charges are in brackets, with any spin. With its electrons paired, each is taken at its usual charges, or, if it has none, at growing charges of both signs, up to one that is too great for it, and beyond 4 only as far as its ions' full charges lead. Unpaired electrons are tried where one of those states has a level for them. A listed state needn't be the defect's stable one anywhere in the gap, and at a high charge may include carriers that the host traps beside it. The supercell has 64 atoms, and its images lie 11.0 Å apart. There, at one mean-value k-point, away from Γ, VASP relaxed 131 defect structures with PBEsol, and then, with r²SCAN, each defect's best at each charge that it held. A relaxation stops, often at its first step in the second functional, once it is predicted to gain under 4 meV more in the first or 8 meV in the second, and that gain is counted. One that runs out of steps may have up to 50 meV left. The size correction (after Kumagai and Oba) uses a static permittivity of 11.0 to 11.5 by axis, from our DFT code's perturbation theory with r²SCAN. That functional gives this crystal a direct gap of only 0.31 eV, so the permittivity is a rough one, from a coarse k-mesh that avoids the points of high symmetry.", "Aligned by the mean electrostatic potential, HSE06's valence-band top lies 0.68 eV below r²SCAN's, and its conduction-band bottom 0.12 eV above r²SCAN's, whose gap is 0.33 eV with the supercell's settings. These values leave out spin–orbit coupling, which narrows the ground state's gap by 0.02 eV. The chemical potentials are bounded by the crystal's competing phases, calculated in our DFT code with r²SCAN at 0 K. Any lower form of its own formula is ignored. These energies put the crystal 10 meV per atom above its competing phases of other formulas, which is within the functional's error, so it is taken as level with them, which narrows the chemical potentials' range or fixes them.", "p-type limit: 0.25 eV, counted from the valence-band top into the gap. With the Fermi level there, Zn on Cu (+) costs nothing. By HSE06's edges that is too near the edge to tell whether p-type doping is hindered. This is with chemical potentials, counted from the elements at 0 K, of −0.33 eV for Cu, −1.11 eV for Cd, −1.46 eV for Zn, −0.47 eV for Sn and −0.50 eV for S, in equilibrium with solid CdS from the Materials Project, solid SnS from the Materials Project, solid ZnS from the Materials Project, solid Cu₃SnS₄ from Alexandria and solid Sn₂S₃ from the Materials Project. The limit depends on how stable solid Cu₃SnS₄ really is, for which only a predicted structure was used.", "In that growth, with the Fermi level at the valence-band top, the formation energies, in the order in which the donors would pin it, are −0.25 eV for Zn on Cu (+), −0.16 eV for Cd on Cu (+), −0.22 eV for Sn on Cd (2+), −0.11 eV for Sn on Zn (2+), 0.63 eV for Sn on Cu (3+), 0.35 eV for Sn on Zn (+, spin 1/2), 0.38 eV for Sn on Cd (+, spin 1/2), 0.81 eV for Sn on Cu (2+, spin 1/2), 1.63 eV for interstitial Zn (2+), 0.88 eV for interstitial Cu (+), 2.01 eV for interstitial Cd (2+), 1.15 eV for Sn on Cu (+), 3.08 eV for Cd on S (2+), 3.19 eV for interstitial Sn (2+), 1.83 eV for Cu on S (+), 3.74 eV for Zn on S (2+), 2.36 eV for Cd on S (+, spin 1/2), 2.55 eV for interstitial Zn (+, spin 1/2), 2.87 eV for interstitial Cd (+, spin 1/2), 3.51 eV for Zn on S (+, spin 1/2) and 4.47 eV for interstitial Sn (+, spin 1/2). Where a defect costs more at a greater charge, by these energies it never takes that charge with the Fermi level in the gap. Zn on Cu (+) has 4 S at 2.36 Å, where Cu had 4 S at 2.30 Å.", "n-type limit: 0.39 eV, counted from the conduction-band bottom into the gap. With the Fermi level there, Cu on Cd (−) costs nothing. This is in the same growth. The limit depends on how stable solid Cu₃SnS₄ really is, for which only a predicted structure was used.", "In that growth, with the Fermi level at the conduction-band bottom, the formation energies, in the order in which the acceptors would pin it, are −0.39 eV for Cu on Cd (−), −0.37 eV for Cu on Zn (−), −0.03 eV for the Cu vacancy (−), 0.19 eV for the Zn vacancy (2−), 0.22 eV for the Cd vacancy (2−), 0.35 eV for Zn on Sn (2−), 0.51 eV for Cd on Sn (2−), 0.86 eV for Cu on Sn (2−, spin 1/2), 1.46 eV for Cu on Sn (3−), 3.63 eV for the Sn vacancy (4−), 1.14 eV for Zn on Sn (−, spin 1/2), 2.28 eV for the S vacancy (2−), 3.58 eV for Cu on S (3−), 3.62 eV for the Sn vacancy (3−, spin 1/2), 5.43 eV for Cd on S (4−), 2.97 eV for Cu on S (2−, spin 1/2), 4.54 eV for Cd on S (3−, spin 1/2), 3.06 eV for interstitial S (2−), 3.24 eV for Sn on S (2−), 3.74 eV for Cd on S (2−), 3.75 eV for Zn on S (2−), 3.94 eV for the Sn vacancy (2−, spin 1), 2.64 eV for Cu on S (−), 2.95 eV for Sn on S (−, spin 1/2), 2.96 eV for interstitial S (−, spin 1/2), 4.23 eV for Cd on S (−, spin 1/2), 4.37 eV for Zn on S (−, spin 1/2) and 4.68 eV for the Sn vacancy (−, spin 1/2). Where a defect costs more at a greater charge, by these energies it never takes that charge with the Fermi level in the gap. Cu on Cd (−) has 4 S at 2.31 Å, where Cd had 4 S at 2.52 Å.", "The S vacancy (2+), the S vacancy (+), interstitial Sn (4+), interstitial Sn (3+), S on Cu (3+), S on Cu (+), S on Cu (2+), S on Cd (4+), S on Cd (2+), S on Cd (3+), S on Cd (+), S on Zn (4+), S on Zn (2+), S on Zn (3+), S on Zn (+), S on Sn (2+), S on Sn (+), Cu on S (3+), Cu on S (2+), Cd on S (4+), Cd on S (3+), Zn on S (4+), Zn on S (3+) and Cd on Sn (−) are left out, since each doesn't hold that charge here, and takes electrons from the valence band or from distant atoms. The S vacancy (−), Zn on S (4−) and Zn on S (3−) are left out, since each doesn't hold that charge here, and gives electrons to the conduction band or to distant atoms. Whether a defect holds a charge was tested only in PBEsol or r²SCAN, so a state that is left out might be held with the Fermi level between r²SCAN's band edge and HSE06's. The p-type limit lies beyond r²SCAN's own band edge, so such a state could pin the Fermi level sooner. A hole or an electron in a wide orbital that is made of a band's own states is taken to move with that band's edge from r²SCAN to HSE06. The formation energies above include that change, which is 0.68 eV for interstitial Sn (+, spin 1/2), 1.37 eV for Cd on S (2+), 1.37 eV for Zn on S (2+), 0.68 eV for Zn on S (+, spin 1/2), 0.25 eV for the S vacancy (2−), 1.37 eV for the Sn vacancy (2−, spin 1), 0.68 eV for the Sn vacancy (3−, spin 1/2), 2.05 eV for the Sn vacancy (−, spin 1/2), 0.68 eV for Cd on S (−, spin 1/2), 0.68 eV for Zn on S (−, spin 1/2) and 0.68 eV for Zn on Sn (−, spin 1/2)."]}, "run_times": {"this_property": ["Our DFT code, r²SCAN single point (16 atoms, 36 k-points): 11 s on 4 vCPUs (Intel Xeon).", "Our DFT code, HSE06 single point with band energies (16 atoms, 75 k-points, bands at 4 k-points): 4.2 min on 16 vCPUs (Intel Xeon).", "Our DFT code, r²SCAN single point with band energies (16 atoms, 64 k-points, bands at 4 k-points): 12 s on 4 vCPUs (Intel Xeon).", "Our DFT code, r²SCAN DFPT permittivity and Born charges with their ground state (16 atoms, 32 k-points): 3.0 min on 16 vCPUs (Intel Xeon).", "Our DFT code, r²SCAN DFPT Γ-point phonons with their ground state (16 atoms, 32 k-points): 17 min on 16 vCPUs (Intel Xeon).", "pydefect, finite-size charge corrections, 181 runs: 1 to 5 s each on 4 vCPUs, summing to 8.5 min.", "Its runs, timed or not, include those on the perfect crystal, and any on an element, but not those behind its hull of competing phases."]}}